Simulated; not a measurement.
{"material": "amorphous Ga₀.₉Be₀.₁O₁.₄₅ on GaN", "family": "amorphous insulators on GaN and silicon carbide", "design": {"channel": "GaN", "host": "Ga", "guest": "Be", "share": 0.1, "nitrogen": 0}, "what": "one periodic stack of amorphous Ga₀.₉Be₀.₁O₁.₄₅ and GaN(0001), with two interfaces", "formula": "Be5Ga168H18N120O86", "method": "Quenched from the melt with the learned potential PET-MAD, and partly relaxed in r²SCAN with the channel's inner planes held. The barriers use this stack's line-up, HSE06 edges for the channel, and dielectric-dependent PBE0 edges for the vibrating glass. The channel is two mirrored halves, whose backs are capped with hydrogen and face each other across a gap.", "check_against_measurements": {"summary": "Barriers for holes were compared with 18 photoemission values from three groups, mostly of simple oxides on GaN. A change of insulator within one group's values was 0.63 eV off, against 1.03 eV for predicting no change, but among the metal oxides alone it was hardly better than predicting no change. Barriers for electrons failed the same check (1.6 eV off, no better than no change), and oxynitrides, the interface's own dipole and the other properties are unchecked.", "properties": {"barrier for holes": {"bar": "missed, with an error in a change of 0.63 eV, where 0.5 was allowed and predicting no change gives 1.03", "least_change_taken_as_resolved": "0.65 eV"}}, "failed": {"barrier for electrons": "an error in a change of 1.63 eV, against a bar of 0.50 and 1.60 for predicting no change"}}, "known_limit": "Against 12 measured cases on GaN and SiC, ten of this method's conduction edges were within about 0.8 eV, as often high as low. MgO's was about 3 eV too low, and that of an oxide of Al and Ti 1.5 eV too high. So a change in the barrier for electrons between insulators was no better than predicting none.", "caveats": ["By our own rule, a cell is partly crystallised if its cations' strongest Bragg peak is over half a perfect crystal's. Glassy ones have 0.15 to 0.4 of it, and some lie between.", "The hybrid's gaps of these glasses can miss those of real films by about 2 eV either way. Silica's is 9.9 eV against a measured 8.9 (Afanas'ev and Stesmans, 2000), and MgO's barriers on GaN are 2.3 eV for holes and 0.1 for electrons, against a measured 1.2 and 2.8 (Supardan and colleagues, 2019)."], "against_photoemission": "This very pair wasn't compared. In the check's Ga₂O₃ on GaN, the insulator's conduction edge over the channel's valence edge is 0.38 eV below one group's measured value, and the barrier for holes is within 0.1 eV of one group's measured value. This design may miss by another amount.", "quench_ps": 13.8, "partly_crystallised": false, "strongest_bragg_peak_of_the_cations": 0.177, "barriers_ev": {"electrons": 0.366, "holes": 1.253}, "r2scan_gap_at_one_k_point_ev": 2.253, "largest_force_left_ev_angstrom": 0.034, "structure_from_learned_potential": {"lattice_angstrom": [[9.567, 5.524, 0.0], [-9.567, 5.524, 0.0], [0.0, 0.0, 47.518]], "sites_fractional": [["Ga", 0.0037, 0.5011, 0.5928], ["Ga", 0.1633, 0.8276, 0.5893], ["Ga", 0.008, 0.0041, 0.5894], ["Ga", 0.1665, 0.3336, 0.5889], ["Ga", 0.3393, 0.6632, 0.5912], ["Ga", 0.3375, 0.1682, 0.5896], ["Ga", 0.4988, 0.4981, 0.5904], ["Ga", 0.6696, 0.8344, 0.5883], ["Ga", 0.4964, 0.9947, 0.5876], ["Ga", 0.6673, 0.3326, 0.5907], ["Ga", 0.8299, 0.6676, 0.593], ["Ga", 0.831, 0.16, 0.5914], ["N", 0.1707, 0.6627, 0.5774], ["N", 0.3305, 0.9974, 0.5763], ["N", 0.1722, 0.1699, 0.5757], ["N", 0.3347, 0.4978, 0.5756], ["N", 0.5008, 0.8309, 0.5758], ["N", 0.5028, 0.3344, 0.5766], ["N", 0.6653, 0.6645, 0.5768], ["N", 0.8387, 0.0001, 0.5764], ["N", 0.6667, 0.1646, 0.5775], ["N", 0.8365, 0.5021, 0.5789], ["N", 0.9969, 0.8309, 0.5776], ["N", 0.9949, 0.3304, 0.5781], ["Ga", 0.1674, 0.6653, 0.5363], ["Ga", 0.3324, 0.9997, 0.5355], ["Ga", 0.1676, 0.1674, 0.5353], ["Ga", 0.3339, 0.5001, 0.5354], ["Ga", 0.4994, 0.8319, 0.5353], ["Ga", 0.5003, 0.3339, 0.5358], ["Ga", 0.6666, 0.6658, 0.5359], ["Ga", 0.8344, 0.0005, 0.5356], ["Ga", 0.6674, 0.1671, 0.536], ["Ga", 0.8344, 0.5009, 0.537], ["Ga", 0.9987, 0.8325, 0.5362], ["Ga", 0.999, 0.3333, 0.5365], ["N", 0.0, 0.5, 0.5223], ["N", 0.1667, 0.8333, 0.5223], ["N", 0.0, 0.0, 0.5223], ["N", 0.1667, 0.3333, 0.5223], ["N", 0.3333, 0.6667, 0.5223], ["N", 0.3333, 0.1667, 0.5223], ["N", 0.5, 0.5, 0.5223], ["N", 0.6667, 0.8333, 0.5223], ["N", 0.5, 0.0, 0.5223], ["N", 0.6667, 0.3333, 0.5223], ["N", 0.8333, 0.6667, 0.5223], ["N", 0.8333, 0.1667, 0.5223], ["Ga", 0.0, 0.5, 0.4812], ["Ga", 0.1667, 0.8333, 0.4812], ["Ga", 0.0, 0.0, 0.4812], ["Ga", 0.1667, 0.3333, 0.4812], ["Ga", 0.3333, 0.6667, 0.4812], ["Ga", 0.3333, 0.1667, 0.4812], ["Ga", 0.5, 0.5, 0.4812], ["Ga", 0.6667, 0.8333, 0.4812], ["Ga", 0.5, 0.0, 0.4812], ["Ga", 0.6667, 0.3333, 0.4812], ["Ga", 0.8333, 0.6667, 0.4812], ["Ga", 0.8333, 0.1667, 0.4812], ["N", 0.1667, 0.6667, 0.4677], ["N", 0.3333, 1.0, 0.4677], ["N", 0.1667, 0.1667, 0.4677], ["N", 0.3333, 0.5, 0.4677], ["N", 0.5, 0.8333, 0.4677], ["N", 0.5, 0.3333, 0.4677], ["N", 0.6667, 0.6667, 0.4677], ["N", 0.8333, 1.0, 0.4677], ["N", 0.6667, 0.1667, 0.4677], ["N", 0.8333, 0.5, 0.4677], ["N", 0.0, 0.8333, 0.4677], ["N", 1.0, 0.3333, 0.4677], ["Ga", 0.1667, 0.6667, 0.4265], ["Ga", 0.3333, 1.0, 0.4265], ["Ga", 0.1667, 0.1667, 0.4265], ["Ga", 0.3333, 0.5, 0.4265], ["Ga", 0.5, 0.8333, 0.4265], ["Ga", 0.5, 0.3333, 0.4265], ["Ga", 0.6667, 0.6667, 0.4265], ["Ga", 0.8333, 1.0, 0.4265], ["Ga", 0.6667, 0.1667, 0.4265], ["Ga", 0.8333, 0.5, 0.4265], ["Ga", 0.0, 0.8333, 0.4265], ["Ga", 1.0, 0.3333, 0.4265], ["N", 0.0, 0.5, 0.413], ["N", 0.1667, 0.8333, 0.413], ["N", 0.0, 0.0, 0.413], ["N", 0.1667, 0.3333, 0.413], ["N", 0.3333, 0.6667, 0.413], ["N", 0.3333, 0.1667, 0.413], ["N", 0.5, 0.5, 0.413], ["N", 0.6667, 0.8333, 0.413], ["N", 0.5, 0.0, 0.413], ["N", 0.6667, 0.3333, 0.413], ["N", 0.8333, 0.6667, 0.413], ["N", 0.8333, 0.1667, 0.413], ["Ga", 0.0, 0.5, 0.3718], ["Ga", 0.1667, 0.8333, 0.3718], ["Ga", 0.0, 0.0, 0.3718], ["Ga", 0.1667, 0.3333, 0.3718], ["Ga", 0.3333, 0.6667, 0.3718], ["Ga", 0.3333, 0.1667, 0.3718], ["Ga", 0.5, 0.5, 0.3718], ["Ga", 0.6667, 0.8333, 0.3718], ["Ga", 0.5, 0.0, 0.3718], ["Ga", 0.6667, 0.3333, 0.3718], ["Ga", 0.8333, 0.6667, 0.3718], ["Ga", 0.8333, 0.1667, 0.3718], ["N", 0.1667, 0.6667, 0.3584], ["N", 0.3333, 1.0, 0.3584], ["N", 0.1667, 0.1667, 0.3584], ["N", 0.3333, 0.5, 0.3584], ["N", 0.5, 0.8333, 0.3584], ["N", 0.5, 0.3333, 0.3584], ["N", 0.6667, 0.6667, 0.3584], ["N", 0.8333, 1.0, 0.3584], ["N", 0.6667, 0.1667, 0.3584], ["N", 0.8333, 0.5, 0.3584], ["N", 0.0, 0.8333, 0.3584], ["N", 1.0, 0.3333, 0.3584], ["H", 0.3333, 1.0, 0.3369], ["H", 0.1667, 0.1667, 0.3369], ["H", 0.3333, 0.5, 0.3369], ["H", 0.5, 0.8333, 0.3369], ["H", 0.6667, 0.6667, 0.3369], ["H", 0.6667, 0.1667, 0.3369], ["H", 0.8333, 0.5, 0.3369], ["H", 0.0, 0.8333, 0.3369], ["H", 1.0, 0.3333, 0.3369], ["Ga", 0.9921, 0.4963, 0.0005], ["Ga", 0.169, 0.8344, 0.0014], ["Ga", 0.0006, 0.9968, 0.0], ["Ga", 0.1656, 0.3305, 0.0009], ["Ga", 0.3271, 0.6614, 0.0002], ["Ga", 0.3365, 0.1632, 0.999], ["Ga", 0.5005, 0.4984, 0.0002], ["Ga", 0.6612, 0.831, 0.0006], ["Ga", 0.4974, 0.9946, 0.0004], ["Ga", 0.6687, 0.3341, 0.9973], ["Ga", 0.828, 0.6679, 0.0008], ["Ga", 0.8373, 0.1637, 0.9994], ["N", 0.1615, 0.6629, 0.0133], ["N", 0.3346, 0.9998, 0.0144], ["N", 0.1691, 0.1646, 0.0128], ["N", 0.3329, 0.4975, 0.0131], ["N", 0.4937, 0.8275, 0.0143], ["N", 0.5014, 0.3313, 0.0126], ["N", 0.6622, 0.6654, 0.0143], ["N", 0.8326, 0.9953, 0.0134], ["N", 0.6682, 0.1658, 0.0113], ["N", 0.8288, 0.5004, 0.0131], ["N", 0.9995, 0.8312, 0.0139], ["N", 0.9989, 0.3323, 0.014], ["Ga", 0.1661, 0.6661, 0.0546], ["Ga", 0.3338, 0.0005, 0.0549], ["Ga", 0.1675, 0.1663, 0.0543], ["Ga", 0.3337, 0.5, 0.0545], ["Ga", 0.4991, 0.8325, 0.0549], ["Ga", 0.5005, 0.3328, 0.054], ["Ga", 0.666, 0.6666, 0.0549], ["Ga", 0.8333, 0.9993, 0.0544], ["Ga", 0.6671, 0.1671, 0.0536], ["Ga", 0.8324, 0.4997, 0.0544], ["Ga", 0.9999, 0.8332, 0.0548], ["Ga", 0.9998, 0.3331, 0.0547], ["N", 0.0, 0.5, 0.0681], ["N", 0.1667, 0.8333, 0.0681], ["N", 0.0, 0.0, 0.0681], ["N", 0.1667, 0.3333, 0.0681], ["N", 0.3333, 0.6667, 0.0681], ["N", 0.3333, 0.1667, 0.0681], ["N", 0.5, 0.5, 0.0681], ["N", 0.6667, 0.8333, 0.0681], ["N", 0.5, 0.0, 0.0681], ["N", 0.6667, 0.3333, 0.0681], ["N", 0.8333, 0.6667, 0.0681], ["N", 0.8333, 0.1667, 0.0681], ["Ga", 0.0, 0.5, 0.1093], ["Ga", 0.1667, 0.8333, 0.1093], ["Ga", 0.0, 0.0, 0.1093], ["Ga", 0.1667, 0.3333, 0.1093], ["Ga", 0.3333, 0.6667, 0.1093], ["Ga", 0.3333, 0.1667, 0.1093], ["Ga", 0.5, 0.5, 0.1093], ["Ga", 0.6667, 0.8333, 0.1093], ["Ga", 0.5, 0.0, 0.1093], ["Ga", 0.6667, 0.3333, 0.1093], ["Ga", 0.8333, 0.6667, 0.1093], ["Ga", 0.8333, 0.1667, 0.1093], ["N", 0.1667, 0.6667, 0.1228], ["N", 0.3333, 1.0, 0.1228], ["N", 0.1667, 0.1667, 0.1228], ["N", 0.3333, 0.5, 0.1228], ["N", 0.5, 0.8333, 0.1228], ["N", 0.5, 0.3333, 0.1228], ["N", 0.6667, 0.6667, 0.1228], ["N", 0.8333, 1.0, 0.1228], ["N", 0.6667, 0.1667, 0.1228], ["N", 0.8333, 0.5, 0.1228], ["N", 0.0, 0.8333, 0.1228], ["N", 1.0, 0.3333, 0.1228], ["Ga", 0.1667, 0.6667, 0.164], ["Ga", 0.3333, 1.0, 0.164], ["Ga", 0.1667, 0.1667, 0.164], ["Ga", 0.3333, 0.5, 0.164], ["Ga", 0.5, 0.8333, 0.164], ["Ga", 0.5, 0.3333, 0.164], ["Ga", 0.6667, 0.6667, 0.164], ["Ga", 0.8333, 1.0, 0.164], ["Ga", 0.6667, 0.1667, 0.164], ["Ga", 0.8333, 0.5, 0.164], ["Ga", 0.0, 0.8333, 0.164], ["Ga", 1.0, 0.3333, 0.164], ["N", 0.0, 0.5, 0.1774], ["N", 0.1667, 0.8333, 0.1774], ["N", 0.0, 0.0, 0.1774], ["N", 0.1667, 0.3333, 0.1774], ["N", 0.3333, 0.6667, 0.1774], ["N", 0.3333, 0.1667, 0.1774], ["N", 0.5, 0.5, 0.1774], ["N", 0.6667, 0.8333, 0.1774], ["N", 0.5, 0.0, 0.1774], ["N", 0.6667, 0.3333, 0.1774], ["N", 0.8333, 0.6667, 0.1774], ["N", 0.8333, 0.1667, 0.1774], ["Ga", 0.0, 0.5, 0.2186], ["Ga", 0.1667, 0.8333, 0.2186], ["Ga", 0.0, 0.0, 0.2186], ["Ga", 0.1667, 0.3333, 0.2186], ["Ga", 0.3333, 0.6667, 0.2186], ["Ga", 0.3333, 0.1667, 0.2186], ["Ga", 0.5, 0.5, 0.2186], ["Ga", 0.6667, 0.8333, 0.2186], ["Ga", 0.5, 0.0, 0.2186], ["Ga", 0.6667, 0.3333, 0.2186], ["Ga", 0.8333, 0.6667, 0.2186], ["Ga", 0.8333, 0.1667, 0.2186], ["N", 0.1667, 0.6667, 0.2321], ["N", 0.3333, 1.0, 0.2321], ["N", 0.1667, 0.1667, 0.2321], ["N", 0.3333, 0.5, 0.2321], ["N", 0.5, 0.8333, 0.2321], ["N", 0.5, 0.3333, 0.2321], ["N", 0.6667, 0.6667, 0.2321], ["N", 0.8333, 1.0, 0.2321], ["N", 0.6667, 0.1667, 0.2321], ["N", 0.8333, 0.5, 0.2321], ["N", 0.0, 0.8333, 0.2321], ["N", 1.0, 0.3333, 0.2321], ["H", 0.3333, 1.0, 0.2536], ["H", 0.1667, 0.1667, 0.2536], ["H", 0.3333, 0.5, 0.2536], ["H", 0.5, 0.8333, 0.2536], ["H", 0.6667, 0.6667, 0.2536], ["H", 0.6667, 0.1667, 0.2536], ["H", 0.8333, 0.5, 0.2536], ["H", 0.0, 0.8333, 0.2536], ["H", 1.0, 0.3333, 0.2536], ["O", 0.057, 0.6245, 0.7943], ["Ga", 0.0952, 0.3274, 0.8888], ["O", 0.3698, 0.6434, 0.629], ["O", 0.2876, 0.0354, 0.9062], ["O", 0.3115, 0.6151, 0.772], ["Ga", 0.6471, 0.6733, 0.9438], ["Ga", 0.3567, 0.9668, 0.7497], ["O", 0.0545, 0.8197, 0.6781], ["Ga", 0.346, 0.6659, 0.6822], ["O", 0.3565, 0.0275, 0.6722], ["O", 0.7753, 0.3687, 0.8942], ["Ga", 0.9303, 0.4271, 0.7979], ["Ga", 0.5556, 0.8391, 0.7263], ["Ga", 0.9645, 0.8979, 0.7987], ["O", 0.2315, 0.2833, 0.7676], ["O", 0.2359, 0.1553, 0.8571], ["O", 0.5863, 0.8757, 0.811], ["Ga", 0.8918, 0.0155, 0.8801], ["Ga", 0.8856, 0.7189, 0.889], ["Ga", 0.8781, 0.9883, 0.7174], ["O", 0.0074, 0.7405, 0.9158], ["Ga", 0.641, 0.1168, 0.7068], ["Ga", 0.94, 0.0849, 0.6504], ["O", 0.926, 0.3945, 0.8357], ["O", 0.536, 0.8869, 0.7626], ["O", 0.1518, 0.2185, 0.9103], ["O", 0.2451, 0.4007, 0.8215], ["O", 0.1829, 0.1292, 0.6751], ["O", 0.2404, 0.7359, 0.6704], ["O", 0.5556, 0.3501, 0.6765], ["O", 0.0837, 0.8751, 0.8216], ["Ga", 0.8608, 0.7655, 0.678], ["O", 0.0486, 0.1578, 0.7249], ["O", 0.6343, 0.6205, 0.6777], ["Ga", 0.1368, 0.4783, 0.9469], ["O", 0.823, 0.71, 0.9629], ["O", 0.8741, 0.0526, 0.9166], ["Ga", 0.0266, 0.1751, 0.7663], ["Ga", 0.6583, 0.3427, 0.7526], ["Ga", 0.8766, 0.4705, 0.7054], ["Ga", 0.6943, 0.8782, 0.7777], ["Ga", 0.1975, 0.9853, 0.6932], ["Ga", 0.0007, 0.8248, 0.947], ["O", 0.387, 0.6746, 0.7196], ["O", 0.9984, 0.1876, 0.8613], ["O", 0.3795, 0.1638, 0.9605], ["O", 0.1526, 0.8105, 0.6275], ["Be", 0.3248, 0.4832, 0.6381], ["O", 0.8454, 0.5687, 0.6756], ["O", 0.7116, 0.8808, 0.87], ["Ga", 0.532, 0.4611, 0.7025], ["Ga", 0.0478, 0.6973, 0.7595], ["O", 0.025, 0.0005, 0.9605], ["O", 0.2447, 0.486, 0.8785], ["Ga", 0.0324, 0.1541, 0.9424], ["O", 0.7086, 0.1686, 0.9243], ["O", 0.7793, 0.8174, 0.8078], ["O", 0.3423, 0.1638, 0.6286], ["O", 0.7182, 0.6773, 0.9069], ["Ga", 0.4508, 0.7934, 0.9416], ["O", 0.054, 0.0516, 0.6272], ["O", 0.5127, 0.6388, 0.852], ["O", 0.4823, 0.9732, 0.6267], ["Ga", 0.0474, 0.6553, 0.6605], ["O", 0.4702, 0.3424, 0.9074], ["O", 0.5558, 0.1067, 0.8754], ["Ga", 0.332, 0.98, 0.9415], ["Ga", 0.1875, 0.7814, 0.8184], ["O", 0.4629, 0.9505, 0.963], ["O", 0.6513, 0.7433, 0.7496], ["O", 0.6473, 0.3308, 0.6293], ["O", 0.6324, 0.1262, 0.6686], ["Ga", 0.3023, 0.2048, 0.8962], ["O", 0.6369, 0.4903, 0.7351], ["O", 0.7623, 0.3783, 0.7832], ["Ga", 0.833, 0.3614, 0.9331], ["O", 0.347, 0.3468, 0.7144], ["O", 0.4962, 0.6815, 0.9197], ["O", 0.0182, 0.5104, 0.6323], ["O", 0.2499, 0.8754, 0.8569], ["O", 0.9762, 0.4762, 0.9613], ["O", 0.9453, 0.7862, 0.7683], ["O", 0.3212, 0.8976, 0.7893], ["Ga", 0.7828, 0.6822, 0.7435], ["O", 0.6846, 0.3602, 0.9575], ["O", 0.8634, 0.6202, 0.8577], ["Ga", 0.4134, 0.7931, 0.7931], ["Ga", 0.8515, 0.4549, 0.8609], ["Ga", 0.1713, 0.2687, 0.695], ["Be", 0.6654, 0.2023, 0.8952], ["Ga", 0.1351, 0.2135, 0.8334], ["O", 0.0187, 0.3848, 0.9168], ["O", 0.5301, 0.807, 0.6723], ["O", 0.2175, 0.7627, 0.7415], ["O", 0.1556, 0.3296, 0.9618], ["O", 0.17, 0.859, 0.9628], ["O", 0.1793, 0.3625, 0.627], ["O", 0.9756, 0.9086, 0.8749], ["Ga", 0.5863, 0.702, 0.8875], ["Ga", 0.6335, 0.9794, 0.6479], ["O", 0.0151, 0.2431, 0.6734], ["O", 0.2743, 0.4773, 0.6722], ["O", 0.8705, 0.8146, 0.716], ["O", 0.8147, 0.1206, 0.6303], ["O", 0.3012, 0.6964, 0.8259], ["Ga", 0.0783, 0.4129, 0.6558], ["Ga", 0.3165, 0.8867, 0.647], ["O", 0.7379, 0.2987, 0.7207], ["O", 0.488, 0.502, 0.6305], ["O", 0.4731, 0.98, 0.7205], ["O", 0.2354, 0.0296, 0.7315], ["Ga", 0.142, 0.9585, 0.8568], ["Be", 0.2002, 0.1192, 0.6426], ["Ga", 0.656, 0.8024, 0.835], ["O", 0.0295, 0.343, 0.7791], ["O", 0.904, 0.5833, 0.736], ["Ga", 0.564, 0.6878, 0.6472], ["O", 0.7162, 0.999, 0.7133], ["O", 0.8704, 0.1527, 0.9619], ["O", 0.0327, 0.4983, 0.6866], ["Be", 0.2908, 0.6735, 0.7434], ["O", 0.2943, 0.6383, 0.9606], ["O", 0.5277, 0.4985, 0.9613], ["Ga", 0.2249, 0.4358, 0.7837], ["Ga", 0.3237, 0.2214, 0.7439], ["Ga", 0.3158, 0.5607, 0.8454], ["O", 0.6728, 0.8482, 0.6271], ["Ga", 0.5039, 0.1908, 0.6541], ["Ga", 0.5134, 0.3369, 0.9435], ["O", 0.371, 0.8609, 0.9156], ["Be", 0.7861, 0.0982, 0.9342], ["Ga", 0.3894, 0.9638, 0.8836], ["O", 0.8637, 0.008, 0.7607], ["O", 0.8601, 0.9393, 0.6747], ["Ga", 0.6817, 0.4919, 0.6505], ["O", 0.0437, 0.0949, 0.8036], ["O", 0.7956, 0.6617, 0.6313], ["O", 0.6219, 0.8107, 0.9625], ["O", 0.4711, 0.1997, 0.7553]]}, "structure_after_r2scan": {"lattice_angstrom": [[9.567, 5.524, 0.0], [-9.567, 5.524, 0.0], [0.0, 0.0, 47.518]], "sites_fractional": [["Ga", 0.0035, 0.5032, 0.5928], ["Ga", 0.163, 0.8298, 0.5895], ["Ga", 0.0077, 0.0062, 0.5897], ["Ga", 0.1665, 0.3357, 0.5892], ["Ga", 0.3389, 0.6659, 0.5912], ["Ga", 0.3372, 0.1701, 0.5899], ["Ga", 0.4983, 0.5004, 0.5907], ["Ga", 0.6695, 0.8364, 0.5886], ["Ga", 0.4957, 0.9965, 0.5879], ["Ga", 0.6671, 0.335, 0.591], ["Ga", 0.8296, 0.6688, 0.5926], ["Ga", 0.8308, 0.1623, 0.5915], ["N", 0.1702, 0.665, 0.5774], ["N", 0.3302, 0.9994, 0.5764], ["N", 0.1722, 0.172, 0.576], ["N", 0.3344, 0.5, 0.5758], ["N", 0.5008, 0.8331, 0.5759], ["N", 0.5026, 0.3366, 0.5768], ["N", 0.6646, 0.6665, 0.5769], ["N", 0.8386, 0.0021, 0.5765], ["N", 0.6661, 0.1665, 0.5778], ["N", 0.8363, 0.5033, 0.5787], ["N", 0.9968, 0.8332, 0.5776], ["N", 0.9951, 0.3324, 0.5782], ["Ga", 0.1674, 0.6657, 0.5363], ["Ga", 0.3325, 1.0, 0.5355], ["Ga", 0.1678, 0.1678, 0.5355], ["Ga", 0.334, 0.5003, 0.5356], ["Ga", 0.4994, 0.8323, 0.5354], ["Ga", 0.5003, 0.3342, 0.5359], ["Ga", 0.6664, 0.6661, 0.536], ["Ga", 0.8344, 0.0006, 0.5357], ["Ga", 0.6673, 0.1673, 0.5362], ["Ga", 0.8343, 0.501, 0.537], ["Ga", 0.9988, 0.8328, 0.5362], ["Ga", 0.999, 0.3335, 0.5365], ["N", 0.0, 0.5, 0.5223], ["N", 0.1667, 0.8333, 0.5223], ["N", 0.0, 0.0, 0.5223], ["N", 0.1667, 0.3333, 0.5223], ["N", 0.3333, 0.6667, 0.5223], ["N", 0.3333, 0.1667, 0.5223], ["N", 0.5, 0.5, 0.5223], ["N", 0.6667, 0.8333, 0.5223], ["N", 0.5, 0.0, 0.5223], ["N", 0.6667, 0.3333, 0.5223], ["N", 0.8333, 0.6667, 0.5223], ["N", 0.8333, 0.1667, 0.5223], ["Ga", 0.0, 0.5, 0.4812], ["Ga", 0.1667, 0.8333, 0.4812], ["Ga", 0.0, 0.0, 0.4812], ["Ga", 0.1667, 0.3333, 0.4812], ["Ga", 0.3333, 0.6667, 0.4812], ["Ga", 0.3333, 0.1667, 0.4812], ["Ga", 0.5, 0.5, 0.4812], ["Ga", 0.6667, 0.8333, 0.4812], ["Ga", 0.5, 0.0, 0.4812], ["Ga", 0.6667, 0.3333, 0.4812], ["Ga", 0.8333, 0.6667, 0.4812], ["Ga", 0.8333, 0.1667, 0.4812], ["N", 0.1667, 0.6667, 0.4677], ["N", 0.3333, 1.0, 0.4677], ["N", 0.1667, 0.1667, 0.4677], ["N", 0.3333, 0.5, 0.4677], ["N", 0.5, 0.8333, 0.4677], ["N", 0.5, 0.3333, 0.4677], ["N", 0.6667, 0.6667, 0.4677], ["N", 0.8333, 1.0, 0.4677], ["N", 0.6667, 0.1667, 0.4677], ["N", 0.8333, 0.5, 0.4677], ["N", 0.0, 0.8333, 0.4677], ["N", 1.0, 0.3333, 0.4677], ["Ga", 0.1667, 0.6667, 0.4265], ["Ga", 0.3333, 1.0, 0.4265], ["Ga", 0.1667, 0.1667, 0.4265], ["Ga", 0.3333, 0.5, 0.4265], ["Ga", 0.5, 0.8333, 0.4265], ["Ga", 0.5, 0.3333, 0.4265], ["Ga", 0.6667, 0.6667, 0.4265], ["Ga", 0.8333, 1.0, 0.4265], ["Ga", 0.6667, 0.1667, 0.4265], ["Ga", 0.8333, 0.5, 0.4265], ["Ga", 0.0, 0.8333, 0.4265], ["Ga", 1.0, 0.3333, 0.4265], ["N", 0.0, 0.5, 0.413], ["N", 0.1667, 0.8333, 0.413], ["N", 0.0, 0.0, 0.413], ["N", 0.1667, 0.3333, 0.413], ["N", 0.3333, 0.6667, 0.413], ["N", 0.3333, 0.1667, 0.413], ["N", 0.5, 0.5, 0.413], ["N", 0.6667, 0.8333, 0.413], ["N", 0.5, 0.0, 0.413], ["N", 0.6667, 0.3333, 0.413], ["N", 0.8333, 0.6667, 0.413], ["N", 0.8333, 0.1667, 0.413], ["Ga", 0.0, 0.5, 0.3718], ["Ga", 0.1667, 0.8333, 0.3718], ["Ga", 0.0, 0.0, 0.3718], ["Ga", 0.1667, 0.3333, 0.3718], ["Ga", 0.3333, 0.6667, 0.3718], ["Ga", 0.3333, 0.1667, 0.3718], ["Ga", 0.5, 0.5, 0.3718], ["Ga", 0.6667, 0.8333, 0.3718], ["Ga", 0.5, 0.0, 0.3718], ["Ga", 0.6667, 0.3333, 0.3718], ["Ga", 0.8333, 0.6667, 0.3718], ["Ga", 0.8333, 0.1667, 0.3718], ["N", 0.1667, 0.6667, 0.3584], ["N", 0.3333, 1.0, 0.3584], ["N", 0.1667, 0.1667, 0.3584], ["N", 0.3333, 0.5, 0.3584], ["N", 0.5, 0.8333, 0.3584], ["N", 0.5, 0.3333, 0.3584], ["N", 0.6667, 0.6667, 0.3584], ["N", 0.8333, 1.0, 0.3584], ["N", 0.6667, 0.1667, 0.3584], ["N", 0.8333, 0.5, 0.3584], ["N", 0.0, 0.8333, 0.3584], ["N", 1.0, 0.3333, 0.3584], ["H", 0.3333, 1.0, 0.3369], ["H", 0.1667, 0.1667, 0.3369], ["H", 0.3333, 0.5, 0.3369], ["H", 0.5, 0.8333, 0.3369], ["H", 0.6667, 0.6667, 0.3369], ["H", 0.6667, 0.1667, 0.3369], ["H", 0.8333, 0.5, 0.3369], ["H", 0.0, 0.8333, 0.3369], ["H", 1.0, 0.3333, 0.3369], ["Ga", 0.993, 0.4975, 0.0007], ["Ga", 0.1696, 0.8352, 0.0014], ["Ga", 0.0013, 0.9983, 0.0001], ["Ga", 0.1665, 0.3322, 0.0011], ["Ga", 0.3284, 0.6629, 0.0003], ["Ga", 0.3376, 0.1645, 0.9991], ["Ga", 0.5018, 0.4997, 0.0003], ["Ga", 0.6621, 0.8323, 0.0007], ["Ga", 0.4981, 0.9958, 0.0005], ["Ga", 0.6698, 0.3351, 0.9976], ["Ga", 0.8289, 0.6693, 0.0006], ["Ga", 0.838, 0.165, 0.9997], ["N", 0.1625, 0.6641, 0.0134], ["N", 0.3351, 0.0007, 0.0145], ["N", 0.17, 0.166, 0.0128], ["N", 0.3343, 0.4989, 0.0132], ["N", 0.4948, 0.8288, 0.0144], ["N", 0.5027, 0.3326, 0.0128], ["N", 0.6634, 0.6668, 0.0144], ["N", 0.8334, 0.9964, 0.0135], ["N", 0.6689, 0.1668, 0.0115], ["N", 0.8298, 0.5017, 0.0131], ["N", 0.0003, 0.8324, 0.0138], ["N", 0.9998, 0.3337, 0.0142], ["Ga", 0.1661, 0.6663, 0.0546], ["Ga", 0.3338, 0.0006, 0.055], ["Ga", 0.1676, 0.1665, 0.0543], ["Ga", 0.3339, 0.5001, 0.0545], ["Ga", 0.4992, 0.8326, 0.0549], ["Ga", 0.5006, 0.3331, 0.0541], ["Ga", 0.6662, 0.6668, 0.0549], ["Ga", 0.8333, 0.9994, 0.0545], ["Ga", 0.6672, 0.1672, 0.0537], ["Ga", 0.8324, 0.5001, 0.0544], ["Ga", 0.9999, 0.8332, 0.0547], ["Ga", 0.9998, 0.3333, 0.0548], ["N", 0.0, 0.5, 0.0681], ["N", 0.1667, 0.8333, 0.0681], ["N", 0.0, 0.0, 0.0681], ["N", 0.1667, 0.3333, 0.0681], ["N", 0.3333, 0.6667, 0.0681], ["N", 0.3333, 0.1667, 0.0681], ["N", 0.5, 0.5, 0.0681], ["N", 0.6667, 0.8333, 0.0681], ["N", 0.5, 0.0, 0.0681], ["N", 0.6667, 0.3333, 0.0681], ["N", 0.8333, 0.6667, 0.0681], ["N", 0.8333, 0.1667, 0.0681], ["Ga", 0.0, 0.5, 0.1093], ["Ga", 0.1667, 0.8333, 0.1093], ["Ga", 0.0, 0.0, 0.1093], ["Ga", 0.1667, 0.3333, 0.1093], ["Ga", 0.3333, 0.6667, 0.1093], ["Ga", 0.3333, 0.1667, 0.1093], ["Ga", 0.5, 0.5, 0.1093], ["Ga", 0.6667, 0.8333, 0.1093], ["Ga", 0.5, 0.0, 0.1093], ["Ga", 0.6667, 0.3333, 0.1093], ["Ga", 0.8333, 0.6667, 0.1093], ["Ga", 0.8333, 0.1667, 0.1093], ["N", 0.1667, 0.6667, 0.1228], ["N", 0.3333, 1.0, 0.1228], ["N", 0.1667, 0.1667, 0.1228], ["N", 0.3333, 0.5, 0.1228], ["N", 0.5, 0.8333, 0.1228], ["N", 0.5, 0.3333, 0.1228], ["N", 0.6667, 0.6667, 0.1228], ["N", 0.8333, 1.0, 0.1228], ["N", 0.6667, 0.1667, 0.1228], ["N", 0.8333, 0.5, 0.1228], ["N", 0.0, 0.8333, 0.1228], ["N", 1.0, 0.3333, 0.1228], ["Ga", 0.1667, 0.6667, 0.164], ["Ga", 0.3333, 1.0, 0.164], ["Ga", 0.1667, 0.1667, 0.164], ["Ga", 0.3333, 0.5, 0.164], ["Ga", 0.5, 0.8333, 0.164], ["Ga", 0.5, 0.3333, 0.164], ["Ga", 0.6667, 0.6667, 0.164], ["Ga", 0.8333, 1.0, 0.164], ["Ga", 0.6667, 0.1667, 0.164], ["Ga", 0.8333, 0.5, 0.164], ["Ga", 0.0, 0.8333, 0.164], ["Ga", 1.0, 0.3333, 0.164], ["N", 0.0, 0.5, 0.1774], ["N", 0.1667, 0.8333, 0.1774], ["N", 0.0, 0.0, 0.1774], ["N", 0.1667, 0.3333, 0.1774], ["N", 0.3333, 0.6667, 0.1774], ["N", 0.3333, 0.1667, 0.1774], ["N", 0.5, 0.5, 0.1774], ["N", 0.6667, 0.8333, 0.1774], ["N", 0.5, 0.0, 0.1774], ["N", 0.6667, 0.3333, 0.1774], ["N", 0.8333, 0.6667, 0.1774], ["N", 0.8333, 0.1667, 0.1774], ["Ga", 0.0, 0.5, 0.2186], ["Ga", 0.1667, 0.8333, 0.2186], ["Ga", 0.0, 0.0, 0.2186], ["Ga", 0.1667, 0.3333, 0.2186], ["Ga", 0.3333, 0.6667, 0.2186], ["Ga", 0.3333, 0.1667, 0.2186], ["Ga", 0.5, 0.5, 0.2186], ["Ga", 0.6667, 0.8333, 0.2186], ["Ga", 0.5, 0.0, 0.2186], ["Ga", 0.6667, 0.3333, 0.2186], ["Ga", 0.8333, 0.6667, 0.2186], ["Ga", 0.8333, 0.1667, 0.2186], ["N", 0.1667, 0.6667, 0.2321], ["N", 0.3333, 1.0, 0.2321], ["N", 0.1667, 0.1667, 0.2321], ["N", 0.3333, 0.5, 0.2321], ["N", 0.5, 0.8333, 0.2321], ["N", 0.5, 0.3333, 0.2321], ["N", 0.6667, 0.6667, 0.2321], ["N", 0.8333, 1.0, 0.2321], ["N", 0.6667, 0.1667, 0.2321], ["N", 0.8333, 0.5, 0.2321], ["N", 0.0, 0.8333, 0.2321], ["N", 1.0, 0.3333, 0.2321], ["H", 0.3333, 1.0, 0.2536], ["H", 0.1667, 0.1667, 0.2536], ["H", 0.3333, 0.5, 0.2536], ["H", 0.5, 0.8333, 0.2536], ["H", 0.6667, 0.6667, 0.2536], ["H", 0.6667, 0.1667, 0.2536], ["H", 0.8333, 0.5, 0.2536], ["H", 0.0, 0.8333, 0.2536], ["H", 1.0, 0.3333, 0.2536], ["O", 0.0565, 0.63, 0.7952], ["Ga", 0.099, 0.3326, 0.8892], ["O", 0.368, 0.6475, 0.629], ["O", 0.2906, 0.0403, 0.9066], ["O", 0.3146, 0.6226, 0.7727], ["Ga", 0.6484, 0.6756, 0.9438], ["Ga", 0.3563, 0.9737, 0.7504], ["O", 0.0537, 0.8276, 0.6785], ["Ga", 0.3447, 0.6731, 0.683], ["O", 0.3559, 0.0339, 0.6727], ["O", 0.7754, 0.3709, 0.8949], ["Ga", 0.9298, 0.4325, 0.7985], ["Ga", 0.5557, 0.8464, 0.7274], ["Ga", 0.966, 0.9046, 0.7993], ["O", 0.232, 0.291, 0.7679], ["O", 0.2389, 0.1616, 0.8577], ["O", 0.5879, 0.8834, 0.812], ["Ga", 0.8941, 0.0208, 0.8805], ["Ga", 0.8882, 0.7254, 0.889], ["Ga", 0.8778, 0.9963, 0.7179], ["O", 0.0104, 0.7475, 0.9157], ["Ga", 0.6397, 0.1232, 0.7073], ["Ga", 0.9394, 0.0904, 0.6508], ["O", 0.9223, 0.3968, 0.8363], ["O", 0.537, 0.8965, 0.7634], ["O", 0.1554, 0.2241, 0.9108], ["O", 0.2469, 0.4067, 0.8221], ["O", 0.1825, 0.1355, 0.6754], ["O", 0.2393, 0.7429, 0.671], ["O", 0.5567, 0.3568, 0.6769], ["O", 0.0859, 0.8819, 0.822], ["Ga", 0.8604, 0.7729, 0.6792], ["O", 0.0479, 0.1661, 0.7253], ["O", 0.6332, 0.6269, 0.6779], ["Ga", 0.1384, 0.4813, 0.9471], ["O", 0.8249, 0.7136, 0.9629], ["O", 0.877, 0.0543, 0.9172], ["Ga", 0.0275, 0.1829, 0.7669], ["Ga", 0.6583, 0.351, 0.753], ["Ga", 0.8761, 0.4779, 0.706], ["Ga", 0.6959, 0.888, 0.7785], ["Ga", 0.1974, 0.9923, 0.6937], ["Ga", 0.0022, 0.8302, 0.9469], ["O", 0.3863, 0.6834, 0.7203], ["O", 0.0006, 0.1932, 0.8618], ["O", 0.3811, 0.1656, 0.9607], ["O", 0.152, 0.8163, 0.6278], ["Be", 0.3233, 0.4887, 0.6383], ["O", 0.8452, 0.5774, 0.6763], ["O", 0.7133, 0.8863, 0.8706], ["Ga", 0.5324, 0.4673, 0.7027], ["Ga", 0.0464, 0.7022, 0.7603], ["O", 0.0281, 0.0049, 0.9608], ["O", 0.2459, 0.493, 0.8789], ["Ga", 0.0353, 0.1584, 0.9427], ["O", 0.7116, 0.1697, 0.9245], ["O", 0.7811, 0.825, 0.8083], ["O", 0.3411, 0.1672, 0.6288], ["O", 0.7204, 0.6825, 0.907], ["Ga", 0.4515, 0.7957, 0.9417], ["O", 0.0529, 0.0567, 0.6274], ["O", 0.5141, 0.6449, 0.8523], ["O", 0.4807, 0.9762, 0.627], ["Ga", 0.0468, 0.6623, 0.6608], ["O", 0.474, 0.3453, 0.9077], ["O", 0.5578, 0.1088, 0.8757], ["Ga", 0.3323, 0.9812, 0.9417], ["Ga", 0.1887, 0.7871, 0.8189], ["O", 0.4632, 0.9521, 0.9632], ["O", 0.6513, 0.7515, 0.7506], ["O", 0.6458, 0.3357, 0.6295], ["O", 0.6315, 0.1313, 0.669], ["Ga", 0.3049, 0.2095, 0.8966], ["O", 0.6357, 0.4983, 0.7358], ["O", 0.7628, 0.3846, 0.7835], ["Ga", 0.8347, 0.3628, 0.9334], ["O", 0.347, 0.3518, 0.7144], ["O", 0.4963, 0.6837, 0.9198], ["O", 0.0183, 0.5158, 0.6324], ["O", 0.2516, 0.8805, 0.8573], ["O", 0.978, 0.4788, 0.9616], ["O", 0.9452, 0.792, 0.7691], ["O", 0.3217, 0.9048, 0.79], ["Ga", 0.782, 0.69, 0.7444], ["O", 0.6859, 0.3595, 0.9578], ["O", 0.8626, 0.6232, 0.8582], ["Ga", 0.4157, 0.8023, 0.7939], ["Ga", 0.8495, 0.4579, 0.8616], ["Ga", 0.1706, 0.2746, 0.6954], ["Be", 0.6675, 0.2036, 0.8956], ["Ga", 0.1378, 0.2196, 0.8339], ["O", 0.0196, 0.3859, 0.9172], ["O", 0.5281, 0.8122, 0.6725], ["O", 0.2167, 0.7686, 0.7426], ["O", 0.1575, 0.3333, 0.9621], ["O", 0.1703, 0.8611, 0.9629], ["O", 0.1788, 0.3669, 0.6273], ["O", 0.978, 0.9143, 0.875], ["Ga", 0.588, 0.7069, 0.8878], ["Ga", 0.632, 0.9838, 0.6483], ["O", 0.0145, 0.2489, 0.6735], ["O", 0.2733, 0.485, 0.6725], ["O", 0.8697, 0.8221, 0.7169], ["O", 0.813, 0.1232, 0.6304], ["O", 0.3028, 0.7027, 0.8265], ["Ga", 0.0777, 0.4193, 0.6562], ["Ga", 0.3155, 0.8931, 0.6474], ["O", 0.7359, 0.3059, 0.7209], ["O", 0.4858, 0.5065, 0.6307], ["O", 0.4722, 0.9874, 0.7212], ["O", 0.236, 0.0372, 0.7321], ["Ga", 0.1452, 0.9649, 0.857], ["Be", 0.199, 0.1242, 0.6429], ["Ga", 0.6581, 0.809, 0.8354], ["O", 0.0312, 0.3509, 0.7799], ["O", 0.9036, 0.5897, 0.7366], ["Ga", 0.5607, 0.6922, 0.6475], ["O", 0.7152, 0.0057, 0.714], ["O", 0.873, 0.156, 0.9624], ["O", 0.0311, 0.5048, 0.6869], ["Be", 0.2913, 0.681, 0.7444], ["O", 0.2961, 0.6407, 0.9609], ["O", 0.5311, 0.5005, 0.9614], ["Ga", 0.2269, 0.4433, 0.7843], ["Ga", 0.3247, 0.2293, 0.7443], ["Ga", 0.3177, 0.567, 0.8458], ["O", 0.6703, 0.8511, 0.6273], ["Ga", 0.5034, 0.1972, 0.6546], ["Ga", 0.5156, 0.3383, 0.9438], ["O", 0.3707, 0.8623, 0.9158], ["Be", 0.7891, 0.0999, 0.9348], ["Ga", 0.3908, 0.9678, 0.8841], ["O", 0.8642, 0.0169, 0.7614], ["O", 0.8594, 0.946, 0.6753], ["Ga", 0.6825, 0.4979, 0.6508], ["O", 0.0455, 0.1014, 0.8043], ["O", 0.7954, 0.6629, 0.6307], ["O", 0.6235, 0.8128, 0.9626], ["O", 0.4716, 0.2089, 0.7562]]}, "definitions": "The barrier for holes is the channel's valence edge less the insulator's, and that for electrons is the insulator's conduction edge less the channel's. By our own rule, the glass's valence edge passes over one filled level for every 20 anions, which in oxides usually puts it 0.2 to 0.7 eV under the highest, and with nitrogen can put it further. Its conduction edge passes over up to as many empty levels that are spread over fewer than ten atoms.", "run_times": ["r²SCAN and HSE06 on the channel's crystal (4 atoms): 11 s on 16 vCPUs (Intel Xeon).", "melt, quench and vibrations of the glass with PET-MAD, 6 runs (125 atoms): 1,600 to 3,230 s each on 4 vCPUs (AMD EPYC, Intel Xeon).", "r²SCAN relaxation of the glass in the DFT code, 6 runs (125 atoms): 247 to 411 s each on 16 vCPUs (AMD EPYC, Intel Xeon).", "levels of the glass in the DFT code, once with HSE06 and twice with dielectric-dependent PBE0, 6 runs (125 atoms): 577 to 704 s each on 16 vCPUs (AMD EPYC, Intel Xeon).", "melt and quench of the insulator on the channel with PET-MAD, 10 runs (307 atoms): 766 to 1,980 s each on 16 vCPUs (AMD EPYC, Intel Xeon).", "r²SCAN relaxation of the stack in the DFT code, 10 runs (397 atoms): 268 to 1,470 s each on 16 vCPUs (AMD EPYC, Intel Xeon)."]}